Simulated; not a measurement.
{"formula": "MoO3", "space_group": "Pm-3m", "property": "Bader charges", "method": {"name": "r²SCAN, with Bader's analysis of the density", "program": "our DFT code", "known_error": "In our tests on over 100 crystals, our DFT code's and VASP's mean charges of an element differed by 0.01 e in the median, and by about 0.3 e at most, in perchlorates, where our DFT code's match a calculation with all the electrons."}, "notes": ["A Bader charge is not an oxidation state: in a salt it's usually smaller, and in an alloy it also counts how the atoms share the space.", "Our own script averages the atoms' charges, and gives any maximum of the density on a bond between two like atoms of a non-metal or metalloid to those atoms."], "caution": "The crystal's structure or ground state is in some doubt; see the notes after the results.", "values": {"mean_charges_e": {"Mo": 2.97, "O": -0.99}, "mean_basin_volumes_Å3": {"Mo": 8.4, "O": 14.6}}, "structure": {"cell": {"a": 3.79}, "sites": [["Mo", "1a", 0, 0, 0], ["O", "3d", 0.5, 0, 0]], "relaxed_in": "r²SCAN", "starting_structure": "a calculated one from the Alexandria database"}, "ground_state": {"method": "r²SCAN", "program": "our DFT code", "energy_above_hull_meV_per_atom": 116, "magnetic_order": "none"}, "notes_on_the_results": {"notes": ["The basins leave out 4% of the cell, where the density is under 0.001 electrons per bohr³.", "The remaining notes are on the crystal's structure and ground state.", "The crystal lies 116 meV per atom above another structure of this formula, one from the Materials Project in space group P2_1/c.", "Another structure of this formula, a measured one (COD 9014987) in space group Pnma, lies 89 meV per atom below the crystal.", "In r²SCAN, a gap as narrow as this crystal's is often half the real one, or less."]}, "run_times": {"this_property": ["Our DFT code, r²SCAN single point with Bader charges (4 atoms, 686 k-points): 4 s on 4 vCPUs (AMD EPYC)."]}}